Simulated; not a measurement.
{"formula": "Hf6PtSb2", "space_group": "P-62m", "property": "electric field gradients and quadrupole couplings", "method": {"name": "r²SCAN", "program": "dft", "known_error": "These runs use's own PAW data, which differ from the ground state's."}, "notes": ["The gradients are for atoms at rest. Vzz is the tensor's principal value of largest size. A coupling is the size of eQVzz/h, for the isotope's tabulated quadrupole moment Q (Stone, IAEA, INDC(NDS)-0833, 2021). A site's number counts its element's sites in the structure's order.", "Spin–orbit coupling is left out, which can move the gradients at and beside Hf, Pt and Sb. In our tests it moved some heavy elements' by next to nothing, and Bi's in Bi₂Se₃ by over half.", "We haven't compared a gradient at Pt with measurement, so the known error doesn't cover it."], "caution": "Some of these results are doubtful; see the notes after them.", "structure": {"cell": {"a": 7.765, "c": 3.648}, "sites": [["Hf", "3f", 0.4027, 0, 0], ["Hf", "3g", 0.7485, 0, 0.5], ["Pt", "1a", 0, 0, 0], ["Sb", "2d", "1/3", "2/3", 0.5]], "relaxed_in": "r²SCAN", "starting_structure": "a calculated one, made by putting other elements into a structure from the Materials Project or the Crystallography Open Database and relaxing it with the learned potential PET-OMat"}, "values": {"sites": {"Hf1": {"Vzz_1e21_V_per_m2": 16.2, "asymmetry": 0.85, "isotope": "177Hf", "quadrupole_coupling_size_MHz": 1321, "highest_NQR_line_MHz": 261}, "Hf2": {"Vzz_1e21_V_per_m2": 11.2, "asymmetry": 0.82, "isotope": "177Hf", "quadrupole_coupling_size_MHz": 911, "highest_NQR_line_MHz": 181}, "Pt": {"Vzz_1e21_V_per_m2": 29.9, "asymmetry": 0.0, "Vzz_axis": "along c"}, "Sb": {"Vzz_1e21_V_per_m2": -0.53, "asymmetry": 0.0, "isotope": "121Sb", "quadrupole_coupling_size_MHz": 6.9, "highest_NQR_line_MHz": 2.07}}}, "ground_state": {"method": "r²SCAN", "program": "dft", "energy_above_hull_meV_per_atom": 0, "magnetic_order": "none"}, "notes_on_the_results": {"notes": ["By Löwdin's projections in the DFT code, Pt's d orbitals hold 8.74 electrons, and dxy + dx²−y² − (dxz + dyz)/2 − dz² is +0.04, with z along the axis of Vzz. These counts move charge from anions to cations, so they compare only between sites with like neighbours, and to about 0.03 electron. A positive imbalance makes Vzz more positive, but uneven p orbitals, which aren't counted, often outweigh it.", "The gradient at Pt is what is left of large parts that cancel.", "At Hf1, Hf2 and Sb, a coarser mesh of k-points may change the gradient by up to a quarter, or by 0.04 × 10²¹ V/m² where it is small.", "Where the asymmetry is near 1, Vzz's sign and axis say little."]}, "run_times": {"this_property": ["r²SCAN single point with electric field gradients (9 atoms, 2,662 k-points): 3.2 min on 4 vCPUs (Intel Xeon).", "r²SCAN single point with electric field gradients on a coarser k-mesh as a check (9 atoms, 1,088 k-points): 2.2 min on 4 vCPUs (Intel Xeon).", "r²SCAN single point (9 atoms, 686 k-points): 63 s on 4 vCPUs (AMD EPYC).", "Together these used 26 vCPU-minutes."]}}